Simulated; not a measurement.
{"formula": "Cs2Hg3Br8", "space_group": "C2/m", "property": "effective masses", "method": {"name": "r²SCAN+rVV10 without spin–orbit coupling or phonons, as the bare bands' conductivity masses, averaged over each edge's carriers at 300 K", "program": "The DFT code and BoltzTraP2 26.3.1", "known_error": "In our tests against HSE06 with spin–orbit coupling, r²SCAN's mean masses were 8% off for the electrons of 12 semiconductors and 13% off for the holes of nine, which were mostly too light."}, "notes": ["A carrier's mass is the harmonic mean over directions.", "The distance to the next band is the least at one k-point, among the states within 0.1 eV of the edge.", "Spin–orbit coupling on its heavy atoms can change the masses markedly.", "Coordinates of k are in the reciprocal axes of the conventional cell.", "The remaining notes are on the crystal's structure and ground state.", "The gap of a halide in r²SCAN+rVV10 is typically 25 to 35% too narrow, by our tests."], "caution": "Some of these results are doubtful; see the notes after them.", "values": {"electron_mass_mₑ": 0.63, "electron_masses_by_direction_mₑ": {"at 30° from [101]": 0.56, "along b": 0.64, "at 21° from [10−1]": 0.72}, "electron_density_of_states_mass_mₑ": 0.61, "effective_density_of_conduction_states_at_300_K_per_cm3": 1.2e+19, "conduction_bottom_at": "Γ", "distance_to_the_next_conduction_band_eV": 0.6, "hole_mass_mₑ": 3.0, "hole_masses_by_direction_mₑ": {"along b": 1.6, "at 2° from c": 2.8, "at 2° from the normal to the bc plane": 33}, "hole_density_of_states_mass_mₑ": 6.8, "effective_density_of_valence_states_at_300_K_per_cm3": 4.4e+20, "valence_top_at": "zone-boundary point k = (0, 0, 0.5)", "distance_to_the_next_valence_band_eV": 0.03}, "structure": {"cell": {"a": 16.16, "b": 10.952, "c": 6.028, "beta": 108.43}, "sites": [["Cs", "4i", 0.2672, 0, 0.9946], ["Hg", "2a", 0, 0, 0], ["Hg", "4h", 0, 0.3138, 0.5], ["Br", "4i", 0.1184, 0, 0.3788], ["Br", "4i", 0.4006, 0, 0.6124], ["Br", "8j", 0.1005, 0.2316, 0.8856]], "relaxed_in": "r²SCAN+rVV10", "starting_structure": "a calculated one from the Alexandria database"}, "ground_state": {"method": "r²SCAN+rVV10", "program": "dft", "energy_above_hull_meV_per_atom": 43, "magnetic_order": "none"}, "notes_on_the_results": {"notes": ["HSE06 puts the valence top near k = (0.07, 0.43, −0.16), so the holes' masses may differ from these.", "The remaining notes are on the crystal's structure and ground state.", "The crystal's relaxation moved far from the starting structure.", "Another structure of this formula, one built by analogy with a form of Cs₂Hg₃I₈, in space group Cm, lies 13 meV per atom below the crystal."]}, "run_times": {"this_property": ["r²SCAN+rVV10 single point with band energies, 5 runs (13 atoms, 24 k-points): from 6 s (bands at 37 k-points) to 27 s (bands at 262 k-points) on 16 vCPUs, summing to 87 s.", "BoltzTraP2, band interpolation and Boltzmann transport (13 atoms, 10 bands, 519 irreducible k-points): 5 s on 4 vCPUs (AMD EPYC).", "Together these used 24 vCPU-minutes."]}}